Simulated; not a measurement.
{"material": "amorphous SiO₂/largely crystalline HfO₂ with an oxide layer of 75% Gd and 25% Ba", "family": "dipole layers between amorphous silica and largely crystalline hafnia", "design": {"dopant": "Ba", "codopant": "Gd", "share": 75}, "added_cations_1e14_per_cm2": {"Ba": 1.81, "Gd": 5.44}, "method": "Learned potentials made this structure. NEP89 quenched the two films, and PET-MAD relaxed them, and then, with every mass set to 25 u, melted the middle of the stack at 5000 K, held it at 3200 K for 4.5 ps, cooled it to 1400 K in 9 ps and then to 100 K, and relaxed it. r²SCAN in VASP at 420 eV (PAW, Γ point, dipole correction) then relaxed it for up to 12 steps, towards 0.12 eV/Å. Atoms tagged 0 stayed where the potentials put them, and those tagged 2 moved as one body. A threshold shift is the vacuum step of a blank, which is the same stack with a layer of HfO₂, less this stack's. The learned potential is poor for open 4f shells, so it melted Y in place of Gd, and only the DFT relaxation tells the two apart. There Gd is trivalent, with its 4f electrons held in the core, so their levels are left out of the gap. Our DFT code has no PAW file of Eu, Gd or Yb with 4f in the core, so VASP calculated these cells. The undoped ones are our DFT code's.", "check_against_measurements": "This method missed its check: for six elements, differences between mean shifts were 0.32 V off, where 0.25 was allowed and predicting no change gives 0.44. That supports a large change's direction, and not its size. The other quantities are unchecked. No measured shift was compared for Ba. Measured with Gd alone, in other stacks: about −0.35 V from a cap of unknown dose, though +0.11 V without the gate's silicon overlayer (Caraveo-Frescas et al., Applied Physics Letters, 2012).", "limits": "There is no silicon channel, gate metal or fixed charge, and the layer was put at the interface by hand. The potentials have no explicit long-range electrostatics. PET-MAD's energies favour large dipoles more than r²SCAN's do, so it probably exaggerates differences between layers. The slab's free faces can set its gap. The melt's height is fixed by an assumed volume for each oxide, which the added thickness mostly repeats.", "note": "This is one small glass. Its step scatters from glass to glass by 0.6 to 1.2 V, depending on the layer, so only the mean of many is a prediction. A state's shares are of its weight inside VASP's PAW spheres, and another division would give other shares.", "zero_of_the_shifts": "The blank only adds HfO₂ to HfO₂, which should shift nothing, yet its vacuum step lies 0.26 ± 0.05 V from that of the stack with no layer, for an unknown cause. So the zero of these shifts is unsure by about that much, and those from the blank were mostly more negative than the measured ones.", "threshold_shift_of_all_cells_V": {"mean": -0.857, "standard_error": 0.074, "cells": 128, "mean_from_the_stack_with_no_layer": -0.592}, "r2SCAN": {"vacuum_step_hafnia_less_silica_eV": -1.548, "slab_gap_eV": 4.174, "highest_filled_state_shares": {"O": 0.96, "Si": 0.0, "Hf": 0.01, "Gd": 0.03, "Ba": 0.0}, "lowest_empty_state_shares": {"O": 0.15, "Si": 0.0, "Hf": 0.84, "Gd": 0.01, "Ba": 0.0}, "threshold_shift_V": 0.166, "largest_force_left_eV_per_angstrom": 1.745, "dopants": {"Ba": {"effective_coordination_number": 4.2, "oxygen_bond_angstrom": 2.669, "share_of_its_oxygens_on_Si": 0.5, "share_of_its_oxygens_on_Hf": 0.5}, "Gd": {"effective_coordination_number": 5.22, "oxygen_bond_angstrom": 2.279, "share_of_its_oxygens_on_Si": 0.4, "share_of_its_oxygens_on_Hf": 0.56}}, "Si_O_Si_bridges": 43, "oxygens_on_one_Si": 10, "O_O_bonds": 0}, "structure_from_the_learned_potentials": {"cell_angstrom": [10.5, 10.5, 29.0], "elements": "O O O O O O O O Si O Si O O O Si O Si O O Si O Si O O Si Si Si O O O Si O O O Si O Si O O O Si O O O O O O O O Si Si Si Si O Si O O O O Si O O Si O Si O Si O O O Si Si Hf O O Hf Hf O O O O Hf O O O O O Hf O Hf O O O O Hf O O Hf O Hf O Hf O O O O O O Hf O O O O Hf Hf Hf O Hf O O Hf O O O Hf O Hf O O O Hf Hf O O Hf O Hf O O O Hf O Hf O Gd Ba Gd Gd O O Gd O O O O Gd Gd Ba O O O O O", "tags": "0010101011011011001010000001111001010101011010001010001011110011101010112121222212122121111211212112121222112222121121221121221221221121111212111111111111111111111", "positions_angstrom": [[5.346, 7.885, 5.325], [6.791, 5.822, 5.726], [6.813, 10.159, 10.302], [0.037, 2.566, 6.541], [6.161, 5.854, 12.204], [3.437, 4.273, 7.96], [9.078, 5.121, 12.352], [1.665, 0.792, 5.573], [3.869, 8.974, 11.286], [6.828, 2.099, 9.681], [1.586, 2.216, 6.335], [7.356, 5.025, 9.818], [0.306, 9.132, 10.846], [2.336, 8.826, 7.071], [7.599, 0.7, 9.366], [1.978, 3.499, 9.936], [7.77, 0.373, 6.174], [4.191, 5.452, 5.701], [5.126, 4.019, 10.534], [1.474, 7.513, 7.548], [5.195, 1.599, 11.668], [8.383, 5.905, 5.995], [7.542, 0.557, 7.769], [5.347, 9.317, 7.521], [9.937, 8.491, 5.785], [5.214, 8.133, 8.636], [2.143, 9.734, 5.71], [0.983, 1.194, 10.659], [5.332, 8.65, 11.904], [4.062, 8.752, 9.659], [10.241, 0.176, 10.983], [5.153, 6.782, 7.721], [8.458, 3.424, 7.86], [0.386, 3.62, 11.818], [2.932, 2.97, 8.775], [3.402, 10.342, 12.079], [5.375, 6.476, 6.123], [7.944, 8.305, 11.92], [8.534, 5.994, 7.62], [2.591, 8.003, 11.591], [9.028, 3.075, 6.362], [5.937, 8.095, 16.485], [9.861, 4.838, 9.688], [8.937, 9.77, 5.874], [0.582, 6.46, 11.382], [9.098, 7.178, 5.248], [3.725, 9.862, 5.269], [1.899, 6.135, 6.768], [9.15, 0.607, 9.842], [8.52, 4.809, 8.73], [6.718, 8.683, 10.991], [2.922, 4.879, 6.529], [5.168, 9.394, 5.893], [10.449, 7.977, 7.239], [6.613, 9.578, 16.585], [0.84, 8.941, 5.006], [6.455, 7.794, 9.634], [2.67, 2.366, 12.275], [9.69, 0.625, 12.439], [1.522, 2.605, 11.189], [6.382, 10.398, 5.46], [2.355, 1.893, 7.721], [1.243, 7.786, 10.699], [4.138, 2.045, 9.341], [5.368, 2.428, 10.3], [8.192, 1.866, 5.665], [3.899, 1.318, 12.584], [2.261, 3.598, 5.737], [1.572, 7.389, 9.162], [8.988, 4.465, 5.51], [10.236, 5.096, 11.246], [6.472, 4.712, 11.152], [3.922, 2.328, 23.569], [7.034, 5.364, 14.948], [2.633, 4.082, 23.939], [8.288, 9.347, 19.888], [1.256, 4.08, 22.469], [0.134, 9.331, 22.173], [7.914, 5.824, 21.978], [7.908, 9.326, 21.978], [9.559, 2.24, 18.403], [3.918, 9.328, 23.57], [6.955, 5.718, 18.076], [5.387, 5.83, 22.171], [5.072, 7.579, 23.99], [6.751, 4.106, 20.222], [2.66, 9.329, 21.986], [5.448, 4.009, 18.272], [1.62, 6.032, 18.277], [8.363, 5.745, 16.393], [4.043, 7.493, 20.076], [7.878, 7.577, 23.931], [6.911, 2.269, 18.276], [7.835, 10.094, 15.727], [1.255, 7.582, 22.471], [9.494, 6.134, 18.17], [2.627, 0.579, 23.941], [2.934, 9.296, 19.903], [4.402, 5.879, 18.157], [3.924, 5.828, 23.567], [9.319, 0.546, 20.072], [6.507, 4.08, 22.464], [4.033, 0.555, 20.204], [10.319, 7.581, 23.994], [5.074, 4.079, 23.992], [2.63, 7.582, 23.942], [9.29, 4.164, 19.991], [1.577, 4.051, 20.27], [9.167, 9.328, 23.562], [2.664, 5.832, 21.986], [0.136, 2.331, 22.173], [5.383, 9.331, 22.174], [6.988, 9.526, 18.254], [9.169, 2.33, 23.562], [8.198, 2.389, 19.902], [0.273, 0.541, 18.448], [5.07, 0.58, 23.994], [2.844, 2.299, 19.827], [7.877, 0.582, 23.927], [10.317, 0.58, 23.991], [5.519, 7.496, 18.589], [4.417, 9.269, 18.433], [7.88, 4.082, 23.94], [6.768, 7.553, 20.184], [6.5, 0.581, 22.462], [7.911, 2.338, 21.979], [0.298, 7.602, 18.829], [0.139, 5.832, 22.178], [10.321, 4.078, 23.993], [1.541, 7.599, 20.398], [1.254, 0.58, 22.469], [9.168, 5.828, 23.565], [10.268, 0.747, 16.498], [9.151, 7.082, 15.17], [6.503, 7.58, 22.461], [4.052, 4.035, 19.809], [2.943, 5.764, 19.805], [1.524, 0.551, 20.256], [9.658, 9.221, 18.336], [2.662, 2.327, 21.987], [8.153, 5.798, 19.85], [5.384, 2.331, 22.173], [5.494, 0.57, 18.804], [9.312, 7.556, 20.253], [8.86, 2.715, 12.757], [3.228, 8.309, 16.121], [8.433, 1.881, 16.489], [7.868, 6.669, 13.336], [7.768, 2.486, 14.513], [7.041, 3.466, 12.072], [3.642, 1.545, 16.149], [4.309, 2.134, 18.286], [1.704, 2.188, 18.134], [4.373, 1.779, 14.059], [9.344, 4.056, 16.422], [5.952, 3.614, 14.267], [0.265, 4.099, 18.327], [10.16, 9.569, 14.73], [2.524, 10.4, 15.525], [1.674, 9.171, 18.287], [5.123, 3.57, 16.304], [5.491, 0.301, 16.627], [6.803, 0.576, 20.351]]}, "structure_after_r2SCAN": {"cell_angstrom": [10.5, 10.5, 29.0], "elements": "O O O O O O O O Si O Si O O O Si O Si O O Si O Si O O Si Si Si O O O Si O O O Si O Si O O O Si O O O O O O O O Si Si Si Si O Si O O O O Si O O Si O Si O Si O O O Si Si Hf O O Hf Hf O O O O Hf O O O O O Hf O Hf O O O O Hf O O Hf O Hf O Hf O O O O O O Hf O O O O Hf Hf Hf O Hf O O Hf O O O Hf O Hf O O O Hf Hf O O Hf O Hf O O O Hf O Hf O Gd Ba Gd Gd O O Gd O O O O Gd Gd Ba O O O O O", "tags": "0010101011011011001010000001111001010101011010001010001011110011101010112121222212122121111211212112121222112222121121221121221221221121111212111111111111111111111", "positions_angstrom": [[5.346, 7.885, 5.325], [6.791, 5.822, 5.726], [6.75, 10.086, 10.366], [0.037, 2.566, 6.541], [6.156, 5.776, 12.185], [3.437, 4.273, 7.96], [8.984, 5.125, 12.417], [1.665, 0.792, 5.573], [3.803, 8.82, 11.18], [6.696, 1.981, 9.661], [1.586, 2.216, 6.335], [7.331, 4.981, 9.789], [0.295, 9.115, 10.936], [2.336, 8.826, 7.071], [7.526, 0.615, 9.388], [1.904, 3.547, 9.858], [7.77, 0.373, 6.174], [4.191, 5.452, 5.701], [5.136, 3.98, 10.602], [1.474, 7.513, 7.548], [5.022, 1.638, 11.808], [8.383, 5.905, 5.995], [7.542, 0.557, 7.769], [5.347, 9.317, 7.521], [9.937, 8.491, 5.785], [5.214, 8.133, 8.636], [2.143, 9.734, 5.71], [0.89, 1.225, 10.412], [5.23, 8.578, 11.888], [3.979, 8.612, 9.58], [10.229, 0.198, 10.955], [5.153, 6.782, 7.721], [8.458, 3.424, 7.86], [0.28, 3.606, 11.78], [2.932, 2.97, 8.775], [3.21, 10.264, 11.617], [5.375, 6.476, 6.123], [7.897, 8.124, 11.956], [8.534, 5.994, 7.62], [2.545, 7.86, 11.569], [9.028, 3.075, 6.362], [5.787, 6.774, 15.894], [9.836, 4.894, 9.697], [8.937, 9.77, 5.874], [0.48, 6.458, 11.43], [9.098, 7.178, 5.248], [3.725, 9.862, 5.269], [1.899, 6.135, 6.768], [9.063, 0.471, 9.872], [8.52, 4.809, 8.73], [6.685, 8.594, 11.054], [2.922, 4.879, 6.529], [5.168, 9.394, 5.893], [10.449, 7.977, 7.239], [6.452, 8.261, 16.042], [0.84, 8.941, 5.006], [6.426, 7.775, 9.649], [2.483, 2.278, 12.152], [9.886, 0.676, 12.465], [1.366, 2.62, 11.045], [6.382, 10.398, 5.46], [2.355, 1.893, 7.721], [1.169, 7.73, 10.693], [4.043, 2.014, 9.467], [5.322, 2.4, 10.372], [8.192, 1.866, 5.665], [3.585, 1.108, 12.364], [2.261, 3.598, 5.737], [1.499, 7.374, 9.162], [8.988, 4.465, 5.51], [10.094, 5.094, 11.284], [6.546, 4.622, 11.176], [3.851, 0.972, 23.005], [7.205, 4.319, 14.477], [2.562, 2.725, 23.375], [8.203, 8.0, 19.341], [1.186, 2.724, 21.906], [0.063, 7.974, 21.609], [7.843, 4.467, 21.415], [7.838, 7.969, 21.414], [9.473, 0.949, 17.79], [3.848, 7.972, 23.006], [6.948, 4.497, 17.607], [5.316, 4.473, 21.608], [5.002, 6.222, 23.427], [6.694, 2.769, 19.694], [2.59, 7.972, 21.423], [5.4, 2.714, 17.892], [1.623, 4.761, 17.693], [8.409, 4.628, 15.964], [3.967, 6.202, 19.549], [7.808, 6.221, 23.367], [6.838, 0.922, 17.784], [7.617, 8.606, 15.032], [1.185, 6.225, 21.907], [9.52, 4.666, 17.76], [2.557, -0.778, 23.377], [2.845, 7.982, 19.348], [4.366, 4.576, 17.727], [3.853, 4.472, 23.003], [9.226, -0.77, 19.477], [6.437, 2.724, 21.9], [3.948, -0.786, 19.658], [10.248, 6.225, 23.431], [5.004, 2.723, 23.428], [2.56, 6.225, 23.379], [9.221, 2.779, 19.476], [1.495, 2.684, 19.684], [9.096, 7.972, 22.998], [2.593, 4.476, 21.422], [0.066, 0.975, 21.609], [5.312, 7.975, 21.61], [6.898, 8.17, 17.679], [9.098, 0.974, 22.999], [8.155, 1.037, 19.349], [0.139, -0.808, 17.875], [4.999, -0.776, 23.43], [2.778, 0.95, 19.294], [7.806, -0.775, 23.363], [10.246, -0.777, 23.427], [5.452, 6.191, 18.1], [4.329, 7.954, 17.883], [7.809, 2.726, 23.376], [6.701, 6.244, 19.671], [6.429, -0.776, 21.898], [7.84, 0.981, 21.415], [0.223, 6.268, 18.267], [0.069, 4.475, 21.614], [10.251, 2.722, 23.429], [1.455, 6.253, 19.832], [1.183, -0.776, 21.905], [9.098, 4.471, 23.001], [10.088, -0.571, 15.95], [9.2, 6.146, 15.129], [6.432, 6.224, 21.897], [3.94, 2.716, 19.346], [2.878, 4.463, 19.27], [1.43, -0.777, 19.696], [9.575, 7.886, 17.835], [2.591, 0.97, 21.424], [8.127, 4.451, 19.348], [5.314, 0.975, 21.61], [5.417, -0.743, 18.271], [9.238, 6.217, 19.694], [8.896, 2.71, 13.211], [3.054, 6.779, 15.63], [8.202, 0.593, 15.889], [7.604, 6.532, 13.555], [7.416, 1.457, 14.13], [7.169, 3.283, 11.939], [3.341, 0.156, 15.742], [4.268, 0.846, 17.82], [1.692, 0.747, 17.523], [3.858, 1.152, 13.898], [9.404, 2.904, 15.533], [5.761, 2.683, 13.917], [0.25, 2.746, 17.783], [10.444, 8.759, 13.874], [2.393, 8.938, 14.925], [1.586, 7.846, 17.737], [5.149, 2.517, 15.975], [5.424, -0.954, 16.112], [6.729, -0.815, 19.803]]}, "run_times": ["melt and quench of 2 cells with the learned potential PET-MAD, 64 runs (163 atoms): 2,073 to 5,103 s each on 4 vCPUs (AMD EPYC, Intel Xeon).", "r²SCAN relaxation in VASP, 128 runs (163 atoms): 1,079 to 4,768 s each on 16 vCPUs (AMD EPYC, Intel Xeon).", "HSE06 single point in VASP, 4 runs (163 atoms): 1,829 to 2,457 s each on 16 vCPUs (AMD EPYC, Intel Xeon)."]}